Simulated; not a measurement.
{"formula": "CaNbGe3", "space_group": "P6_3/mmc", "property": "Bader charges", "method": {"name": "r²SCAN, with Bader's analysis of the density", "program": "our DFT code", "known_error": "In our tests on over 100 crystals, our DFT code's and VASP's mean charges of an element differed by 0.01 e in the median, and by about 0.3 e at most, in perchlorates, where our DFT code's match a calculation with all the electrons."}, "notes": ["A Bader charge is not an oxidation state: in a salt it's usually smaller, and in an alloy it also counts how the atoms share the space.", "Our own script averages the atoms' charges, and gives any maximum of the density on a bond between two like atoms of a non-metal or metalloid to those atoms.", "Electrons between the atoms, as in an electride, count as an atom's unless the density has a maximum there."], "structure": {"cell": {"a": 6.302, "c": 5.936}, "sites": [["Ca", "2c", "1/3", "2/3", 0.25], ["Nb", "2a", 0, 0, 0], ["Ge", "6h", 0.7998, 0.5996, 0.25]], "relaxed_in": "r²SCAN", "starting_structure": "a calculated one from the Alexandria database"}, "values": {"mean_charges_e": {"Ca": 1.42, "Nb": 0.89, "Ge": -0.77}, "mean_basin_volumes_Å3": {"Ca": 14.1, "Nb": 16.1, "Ge": 24.0}}, "ground_state": {"method": "r²SCAN", "program": "our DFT code", "energy_above_hull_meV_per_atom": 80, "magnetic_order": "none"}, "run_times": {"this_property": ["Our DFT code, r²SCAN single point with Bader charges (10 atoms, 576 k-points): 37 s on 4 vCPUs (Intel Xeon)."]}}